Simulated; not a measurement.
{"formula": "AlSb", "space_group": "F-43m", "property": "a dopant's or impurity's charge states, levels and formation energy", "of": {"defect": "Sn on Al's site"}, "series": ["Guests on Al's site in AlSb (F-43m)", "Sn on Al's site in different crystals"], "results": {"r²SCAN+rVV10": {"method": {"name": "r²SCAN+rVV10 supercell at one k-point, searched from several starting structures in PBEsol, corrected for its size, and set against HSE06's band edges, with the energies of the states that are stable or nearly so from a larger supercell of 128 atoms at four k-points", "program": "VASP 6.6.1 for the supercells and the alignment of the band edges, and our DFT code for the host's permittivities, gap in HSE06 and competing phases, with our own scripts for the search, the relaxations and the size correction", "known_error": "As it's run here, 16 levels of single donors were 0.12 eV from measured ones on average, or 39% of their mean depth. It gave no value for 4 more, which may be the harder ones. The tests of the method as it's run here weren't blind: the calculation, and our rules for which values count, were refined after results on those cases had been seen, though nothing was fitted to them. With earlier builds and no larger supercell, a blind test missed our pass mark on 20 donors, whose depths were 0.15 eV from measured ones on average (75% of the mean depth). Formation energies were checked only for 8 interstitial 3d metals in Si, and were 0.43 eV (16%) from measured ones on average, and mostly too low.", "formation_energies": "They are VASP's, all raised by 0.01 eV, which is our DFT code's difference from it on single points at a charge of +1, each with its own elements. That is because VASP's PAW files here are lighter."}, "values": {"host_band_gap_in_HSE06_eV": 1.76, "stable_charges": [1, 0], "further_charges_may_be_stable": true, "transition_levels": [{"charges": "+1/0", "above_valence_band_eV": null, "below_conduction_band_eV": null}], "formation_energy_with_fermi_level_at_valence_band_top_eV": {"+1": -0.48, "0": null, "-1": 2.62}, "formation_energy_with_fermi_level_in_mid_gap_eV": 0.4, "growth_for_these_energies": {"favours_the_defect": "most", "chemical_potentials_from_elements_at_0_K_eV": {"Sn": -0.01, "Al": -0.48}, "in_equilibrium_with": ["elemental Sb", "solid Sn₄Sb₃ (structure by analogy)"]}, "unpaired_electrons": {"+1": 0, "0": 1}}, "bader_charges": {"method": "Bader's partition of r²SCAN+rVV10's density in our DFT code, on VASP's structures and spins, in units of e. They are usually much smaller than formal charges.", "by_the_cell's_charge": {"+1": {"guest": 0.41, "atom_that_it_replaces": 1.84, "nearest_neighbours": [{"element": "Sb", "count": 4, "mean_charge": -1.37, "in_the_perfect_crystal": -1.84}]}}}, "second_code": {"method": "Our DFT code repeated the stable states in r²SCAN+rVV10 as single points on VASP's structures and spins, with its own PAW files and its own energies of the elements. It then searched each for a lower electronic state, with the spin free and the atoms held. The structures, the band edges, any change in a larger supercell and any hydrogen-like estimate are taken from the first calculation, so those aren't checked. For a localised carrier only the closed shell at its structure was repeated, since its energy is taken from that.", "formation_energy_from_the_elements_in_mid_gap": {"VASP_eV": 0.85, "dft_eV": 0.86, "difference_as_percent": 0.9}, "search_by_charge": {"+1": "It found no state more than 0.05 eV lower."}}}, "HSE06": {"method": {"name": "HSE06 supercell at one k-point, with the atoms relaxed from where r²SCAN+rVV10 left them after a search in PBEsol, and corrected for its size, with r²SCAN+rVV10's changes of energy in a larger supercell of 128 atoms at four k-points", "program": "Our DFT code, after the semilocal runs in VASP 6.6.1, with our own scripts for the search, the relaxations and the size correction", "known_error": "As it's run here, 19 levels of single donors were 0.10 eV from measured ones on average, or 32% of their mean depth. It gave no value for 1 more, which may be the harder ones. The tests of the method as it's run here weren't blind: the calculation, and our rules for which values count, were refined after results on those cases had been seen, though nothing was fitted to them. With an earlier build of VASP, no larger supercell and the atoms held, a blind test missed our pass mark on 20 donors, whose depths were 0.13 eV from measured ones on average (59% of the mean depth)."}, "values": {"host_band_gap_eV": 1.76, "stable_charges": [1, 0, -1], "further_charges_may_be_stable": true, "transition_levels": [{"charges": "+1/0", "above_valence_band_eV": 1.47, "below_conduction_band_eV": 0.29}, {"charges": "0/-1", "above_valence_band_eV": 1.56, "below_conduction_band_eV": 0.19}], "capture_of_a_carrier": {"charge_before": 0, "captures": "hole", "zero_phonon_line_eV": 1.47, "mean_phonon_energy_meV": 28, "huang_rhys_factor": 5.5, "classical_barrier_to_nonradiative_capture_eV": 2.77, "emission_peak_if_radiative_eV": 1.31, "emission_width_at_300_K_eV": 0.22}}}, "DD-RSH-CAM": {"method": {"name": "DD-RSH-CAM supercell at one k-point, with the atoms relaxed from where r²SCAN+rVV10 left them after a search in PBEsol, and corrected for its size, with r²SCAN+rVV10's changes of energy in a larger supercell of 128 atoms at four k-points", "program": "Our DFT code, after the semilocal runs in VASP 6.6.1, with our own scripts for the search, the relaxations and the size correction", "known_error": "As it's run here, 20 levels of single donors were 0.15 eV from measured ones on average, or 50% of their mean depth, and mostly too deep. The tests of the method as it's run here weren't blind: the calculation, and our rules for which values count, were refined after results on those cases had been seen, though nothing was fitted to them. With an earlier build of VASP, no larger supercell and the atoms held, a blind test missed our pass mark on 17 donors, whose depths were 0.19 eV from measured ones on average (79% of the mean depth)."}, "values": {"host_band_gap_eV": 1.79, "stable_charges": [1, 0, -1], "further_charges_may_be_stable": true, "transition_levels": [{"charges": "+1/0", "above_valence_band_eV": 1.49, "below_conduction_band_eV": 0.3}, {"charges": "0/-1", "above_valence_band_eV": 1.56}], "capture_of_a_carrier": {"charge_before": 0, "captures": "hole", "zero_phonon_line_eV": 1.49, "relaxation_energy_eV": 0.15, "mean_phonon_energy_meV": 28, "huang_rhys_factor": 5.2, "classical_barrier_to_nonradiative_capture_eV": 3.13, "emission_peak_if_radiative_eV": 1.35, "emission_width_at_300_K_eV": 0.21}}}}, "formation_energy_from_the_elements_in_mid_gap": {"about": "The guest comes from its element at 0 K, and any atom that it replaces returns to its own, so no compound limits their chemical potentials. The Fermi level is in the middle of HSE06's gap, and each method has its own lowest charge there. The elements have r²SCAN's structures and magnetic orders in each method, but for weak moments and moves worth under 0.05 eV, and any change that r²SCAN found in a larger supercell is added in each. Unless it's noted otherwise, the r²SCAN and rev-vdW-DF2 values are VASP's, shifted by our DFT code's difference from it on single points in r²SCAN. The HSE06 value comes from the same code and supercells as its levels, with no dispersion forces. The rev-vdW-DF2 value comes from single points in VASP on r²SCAN's structures and spins, at each charge within 0.5 eV of the lowest in r²SCAN. HSE06's and rev-vdW-DF2's formation energies haven't been checked against measurements.", "r²SCAN+rVV10": {"program": "VASP, shifted towards our DFT code", "charge": 1, "energy_eV": 0.86}, "HSE06": {"program": "our DFT code", "charge": 1, "energy_eV": 1.0, "by_charge_with_fermi_level_at_valence_band_top_eV": {"+1": 0.12, "0": 1.59, "−1": 3.16}}, "rev-vdW-DF2": {"program": "VASP, shifted towards our DFT code", "charge": 1, "energy_eV": 0.91}, "agreement": {"on_the_sign": "they agree", "spread_eV": 0.14, "spread_as_percent_of_the_mean_size": 15}}, "explaining_quantities": {"about": "These are for the first supercell, and the charges that came out stable, except those whose energy is only an estimate. Each functional relaxes from the last one's structure, and stops once it's predicted to gain under 8 meV more (16 in r²SCAN, after its first step), so distances may be a few hundredths of an Å off its own minimum, or still the last one's. One k-point can split bonds that should be equal, by as much as 6% for a soft centre in a narrow gap, and so a splitting of that size doesn't show a real distortion. A guest's move off its site may be false too. Orbitals are Kohn–Sham ones at the supercell's one k-point, which misses the band edges, and count from that functional's own valence-band top with no correction for the cell's charge, so they aren't transition levels. The nearest atoms needn't all be bonded.", "host_band_edges_on_r²SCAN+rVV10's_structure_with_the_mean_potentials_aligned": {"r²SCAN+rVV10": {"valence_band_top_eV": 0.0, "conduction_band_bottom_eV": 1.42}, "HSE06": {"valence_band_top_eV": -0.26, "conduction_band_bottom_eV": 1.49}}, "host_static_permittivity_in_r²SCAN_principal_values": [11.5, 11.5, 11.5], "r²SCAN+rVV10": {"moments_and_shares": "within VASP's atomic spheres", "nearest_atoms_of_the_replaced_atom_Å": {"Sb": [2.67, 2.67, 2.67, 2.67]}, "by_charge": {"+1": {"no_atom_moved_in_this_functional": true, "nearest_atoms_Å": {"Sb": [2.81, 2.81, 2.81, 2.81]}, "guest_off_its_site_Å": 0.07, "largest_move_of_a_host_atom_Å": 0.2, "the_cell's_moment_μB": 0, "highest_filled_orbital": {"eV": -0.15, "percent_on_the_guest": 1}, "lowest_empty_orbital": {"eV": 1.4, "percent_on_the_guest": 32}}, "0": {"is_settled": false, "nearest_atoms_Å": {"Sb": [2.85, 2.85, 2.85, 2.86]}, "guest_off_its_site_Å": 0.04, "largest_move_of_a_host_atom_Å": 0.22, "percent_of_the_trapped_carrier_on_the_guest": 32}}}, "HSE06": {"moments_and_shares": "Hirshfeld's and Voronoi's, in our DFT code", "nearest_atoms_of_the_replaced_atom_Å": {"Sb": [2.67, 2.67, 2.67, 2.67]}, "by_charge": {"+1": {"no_atom_moved_in_this_functional": true, "nearest_atoms_Å": {"Sb": [2.81, 2.81, 2.81, 2.81]}, "guest_off_its_site_Å": 0.07, "largest_move_of_a_host_atom_Å": 0.2, "the_cell's_moment_μB": 0, "highest_filled_orbital": {"eV": -0.2, "percent_on_the_guest": 1}, "lowest_empty_orbital": {"eV": 1.78, "percent_on_the_guest": 14}}, "0": {"nearest_atoms_Å": {"Sb": [2.84, 2.84, 2.84, 2.85]}, "guest_off_its_site_Å": 0.06, "largest_move_of_a_host_atom_Å": 0.22, "the_cell's_moment_μB": 1, "moment_on_the_guest_μB": 0.15, "highest_filled_orbital": {"eV": 1.38, "percent_on_the_guest": 16}, "lowest_empty_orbital": {"eV": 1.89, "percent_on_the_guest": 12}}, "-1": {"nearest_atoms_Å": {"Sb": [2.83, 2.83, 2.83], "Al": [3.23, 3.23, 3.27]}, "guest_off_its_site_Å": 1.67, "largest_move_of_a_host_atom_Å": 0.52, "the_cell's_moment_μB": 0, "highest_filled_orbital": {"eV": 0.36, "percent_on_the_guest": 21}, "lowest_empty_orbital": {"eV": 2.08, "percent_on_the_guest": 4}}}}, "DD-RSH-CAM": {"moments_and_shares": "Hirshfeld's and Voronoi's, in our DFT code", "nearest_atoms_of_the_replaced_atom_Å": {"Sb": [2.67, 2.67, 2.67, 2.67]}, "by_charge": {"+1": {"no_atom_moved_in_this_functional": true, "nearest_atoms_Å": {"Sb": [2.81, 2.81, 2.81, 2.81]}, "guest_off_its_site_Å": 0.07, "largest_move_of_a_host_atom_Å": 0.2, "the_cell's_moment_μB": 0, "highest_filled_orbital": {"eV": -0.19, "percent_on_the_guest": 1}, "lowest_empty_orbital": {"eV": 1.85, "percent_on_the_guest": 13}}, "0": {"nearest_atoms_Å": {"Sb": [2.84, 2.84, 2.84, 2.85]}, "guest_off_its_site_Å": 0.06, "largest_move_of_a_host_atom_Å": 0.21, "the_cell's_moment_μB": 1, "moment_on_the_guest_μB": 0.15, "highest_filled_orbital": {"eV": 1.36, "percent_on_the_guest": 15}, "lowest_empty_orbital": {"eV": 1.95, "percent_on_the_guest": 11}}, "-1": {"nearest_atoms_Å": {"Sb": [2.83, 2.83, 2.83], "Al": [3.23, 3.23, 3.27]}, "guest_off_its_site_Å": 1.67, "largest_move_of_a_host_atom_Å": 0.55, "the_cell's_moment_μB": 0, "highest_filled_orbital": {"eV": 0.34, "percent_on_the_guest": 20}, "lowest_empty_orbital": {"eV": 2.11, "percent_on_the_guest": 4}}}}}, "structure": {"host": {"relaxed_in": "r²SCAN+rVV10", "relaxed_by": "our DFT code", "cell": {"a": 6.158}, "sites": [["Al", "4a", 0, 0, 0], ["Sb", "4c", 0.25, 0.25, 0.25]], "starting_structure": "a measured one from the Crystallography Open Database"}, "defect_in_r²SCAN+rVV10": {"supercell_vectors_Å": [[9.237, 0.0, -9.237], [0.0, 9.237, -9.237], [9.237, 9.237, 0.0]], "the_16_nearest_atoms_from_the_guest_by_charge_Å": {"+1": [["Sb", -1.6, -1.67, 1.59], ["Sb", 1.58, -1.67, -1.61], ["Sb", -1.65, 1.56, -1.65], ["Sb", 1.65, 1.58, 1.65], ["Al", 3.11, 3.05, -0.03], ["Al", -0.03, 3.05, 3.11], ["Al", 0.01, 3.05, -3.12], ["Al", -3.12, 3.05, 0.01], ["Al", 3.09, -0.05, -3.1], ["Al", -3.1, -0.04, 3.09], ["Al", 3.11, -0.12, 3.11], ["Al", -3.12, -0.12, -3.12], ["Al", 3.08, -3.17, 0.03], ["Al", 0.03, -3.17, 3.09], ["Al", -3.1, -3.16, -0.04], ["Al", -0.05, -3.17, -3.1]], "0, not settled": [["Sb", -1.62, 1.7, -1.61], ["Sb", 1.63, 1.67, 1.63], ["Sb", -1.66, -1.58, 1.7], ["Sb", 1.7, -1.59, -1.66], ["Al", 0.02, -3.06, -3.08], ["Al", -3.09, -3.06, 0.03], ["Al", -3.08, 0.02, -3.07], ["Al", 0.01, -3.06, 3.12], ["Al", 3.12, -3.06, 0.01], ["Al", 3.1, 0.02, 3.11], ["Al", 0.03, 3.13, -3.09], ["Al", -3.09, 3.13, 0.04], ["Al", 3.11, 3.13, -0.01], ["Al", -0.01, 3.13, 3.11], ["Al", 3.14, 0.04, -3.11], ["Al", -3.11, 0.04, 3.14]]}}}, "notes": {"on all the methods": ["Charges from +1 to −1 were calculated, in a supercell of 54 atoms whose images lie 13.1 Å apart. There, at one mean-value k-point, away from Γ, VASP relaxed 34 defect structures with PBEsol, and then, with r²SCAN+rVV10, the best at each charge that the defect held. A relaxation stops, often at its first step in the second functional, once it is predicted to gain under 4 meV more in the first or 8 meV in the second (16 after its first step), and that gain is counted. One that runs out of steps may have up to 50 meV left. The size correction (after Kumagai and Oba) uses a static permittivity of 11.5. Of the structures in PBEsol, 20 began from random distortions, at charges of +1, 0 and −1. Where PBEsol left other forms near the best there, the lowest few were relaxed in r²SCAN+rVV10 too. Last, three in PBEsol began from the best structure of a nearby charge. That stage found no clearly lower state that is counted.", "Only the nearest neighbours are listed, so longer bonds may be left out.", "Every value leaves out spin–orbit coupling, which in r²SCAN+rVV10 narrows the host's gap by 0.21 eV (14%).", "The host was relaxed with its symmetry kept. On a coarser k-mesh that both codes took, VASP's gap with the supercell's PAW files differs from our DFT code's in HSE06 by +0.052 eV (+3.0%), and in DD-RSH-CAM by +0.204 eV (+11.4%). The conduction-band bottom is set by our DFT code's gap, so depths below it from VASP's cells would change by as much against VASP's own.", "DD-RSH-CAM's share of exact exchange comes from the electronic permittivity in r²SCAN, and wasn't made self-consistent. Fitted to the screening in the random-phase approximation on r²SCAN's bands, its inverse range is 1.14 Å⁻¹.", "The search can still miss a lower structure. In 91 settled defects of a random sample, twelve further random starting structures at each charge that they held lowered the least energy at some Fermi level by over 0.1 eV in 11, in r²SCAN's first supercell. The median of those falls was 0.4 eV (17% of the gap), and the largest 1.9 eV. Counting unstable charges too, 27 of 424 states fell by over 0.1 eV. This record's values include no such further random structures.", "To scale any error here, 0.1 eV is 5.7% of this crystal's gap in HSE06. The tests and other runs of ours that the methods' notes cite mostly used earlier builds of the programs."], "on r²SCAN+rVV10": ["Aligned by the mean electrostatic potential, HSE06's valence-band top lies 0.26 eV below r²SCAN+rVV10's, and its conduction-band bottom 0.07 eV above r²SCAN+rVV10's, whose gap is 1.42 eV with the supercell's settings. Unless it is said below, a deep level stays put while those edges move, so its depth changes by that edge's shift.", "With r²SCAN+rVV10, VASP also relaxed the states that are stable or nearly so in a larger supercell, of 128 atoms whose images lie 17.4 Å apart, and corrected them likewise. That changed their energies by −0.01 eV at +1, −0.01 eV at 0, −0.01 eV at 0 with the electron trapped and +0.07 eV at −1. In that cell they and the perfect crystal were last relaxed with four k-points in place of one, which by itself changed their energies by up to 0.03 eV, except that a state with a trapped or a widely spread carrier kept one, and takes that change from a state without it. The results include those changes, while the structures and the relaxation that follows a capture are the first cell's. Any other charge takes the change of the nearest one that was repeated without a trapped carrier. Counting from the valence-band top, the first cell alone gave (+1/0) at 1.33 eV; (0/−1) unsettled at 1.69 eV. Not all of that is settled.", "It isn't known whether the defect can turn negative.", "At a charge of +1, it has 4 Sb at 2.81 Å, where Al had 4 Sb at 2.67 Å. At a charge of 0 the defect has the localised electron. 32% of its orbital is on one Sn, with 46% in all on four Sb nearby. The Sn's 4 bonds to Sb, of 2.81 Å, lengthen by 0.04 Å.", "At a charge of −1 it or the atoms near it can rearrange, but the best such structure that was found misses being stable by 0.01 eV where it comes nearest: it has 3 Sb at 2.84 Å and 3 Al at 3.21 to 3.25 Å, where Al had 4 Sb at 2.67 Å (of which 1 Sb is now 3.87 Å away), and lies 1.7 Å off the site.", "The following capture's numbers are only for information, and aren't settled, since the energy of one of its two charges isn't. At a charge of 0 the defect can capture a hole from the valence-band top, which frees 1.33 eV. The atoms then move, by 2.2 amu^½ Å in mass-weighted distance, and give 0.16 eV to phonons, so the emission peaks at 1.17 eV. Of that relaxation, 0.02 eV is the correction for the cell's size, mostly for the ions' polarisation beyond it. The motion and its forces are only those within the cell. By the forces that set off that motion, the phonons' mean energy is 28 meV, and so the Huang–Rhys factor is 5.7. That makes the band 0.16 eV wide at half its height in the cold, and 0.23 eV at 300 K. The two states' parabolas cross 2.1 eV up, which is the classical barrier to capture without light. Any error in HSE06's gap passes into these energies.", "At a charge of 0 the electron is loosely trapped. In our tests such ones came out up to 1.1 eV deeper than in HSE06, so that charge's energy and levels aren't settled.", "These numbers aren't settled, and are only for information. With the Fermi level at the valence-band top, the formation energy came out at 0.85 eV at a charge of 0. A localised carrier's energy is from an orbital of the distorted cell without it, and moves with its band edge from r²SCAN to HSE06. Counted from the valence-band top, the runs put the level (+1/0) at 1.33 eV.", "With the Fermi level less than 0.48 eV above the valence-band top its energy is below zero, so it would form until it had pushed the Fermi level back.", "The chemical potentials rest on energies at 0 K in r²SCAN+rVV10, by our DFT code, of the elements, the host and any competing phases, each relaxed within its symmetry and searched for lower magnetic states in small cells. Those phases were picked from lists of known and predicted crystals by earlier calculations and learned potentials' estimates, so one may have been missed. Unmeasured cells that seem to be only the host with a little of the guest weren't counted.", "The potentials depend on a compound of which our lists have no measured structure. If it isn't really so stable, the defect would usually cost less."], "on HSE06": ["Our DFT code then relaxed the perfect cell and four of the defect's structures in HSE06, on the same lattice but without dispersion forces. The perfect cell's atoms hardly moved. The valence-band top is the perfect cell's highest level, moved by HSE06's step from its k-point to the true top, and the gap of 1.8 eV is HSE06's by our DFT code.", "At each structure's end our DFT code searched for a lower electronic state, with the net spin free. The atoms were held in that search, so it can miss a state that is lower only once they have moved. For the states that count it found none more than 0.03 eV lower.", "With r²SCAN+rVV10, VASP also relaxed the states that are stable or nearly so in a larger supercell, of 128 atoms whose images lie 17.4 Å apart, and corrected them likewise. That changed their energies by −0.01 eV at +1, −0.01 eV at 0 and +0.07 eV at −1. In that cell they and the perfect crystal were last relaxed with four k-points in place of one, which by itself changed their energies by up to 0.03 eV, except that a state with a trapped or a widely spread carrier kept one, and takes that change from a state without it. HSE06 wasn't run in that cell, and its energies at those charges are given the same changes. Any other charge takes the change of the nearest one that was repeated without a trapped carrier. Where its own electron is spread and not trapped, that state takes the change of the one without it.", "As the Fermi level rises through the gap, the defect's charge goes from +1 to 0, then −1. (+1/0) lies 1.47 eV above the valence-band top and 0.29 eV below the conduction-band bottom. (0/−1) lies 1.56 eV above the valence-band top and 0.19 eV below the conduction-band bottom.", "Counting from the valence-band top, the study from r²SCAN+rVV10's energies, in the same gap, has (+1/0) at 1.33 eV. That study's energy at a charge of 0 isn't plain r²SCAN's, whose self-interaction tends to spread a carrier. The trapped electron's energy is taken from its orbital, as calculated in the same structure without that carrier. Not all of that study's levels are settled.", "At a charge of +1, it has 4 Sb at 2.81 Å, where Al had 4 Sb at 2.67 Å. At a charge of 0, with one unpaired electron and 60% of the atoms' spin on one Sn and four Sb, it has 4 Sb at 2.84 Å, where Al had 4 Sb at 2.67 Å. At a charge of −1, it has 3 Sb at 2.83 Å and 3 Al at 3.23 to 3.27 Å, where Al had 4 Sb at 2.67 Å (of which 1 Sb is now 3.82 Å away), and lies 1.7 Å off the site.", "The defect's own relaxation in HSE06 gained 0.00 eV at +1, 0.00 eV at 0 and 0.01 eV at −1. With self-interaction taken out, the study in r²SCAN traps an electron 0.42 eV from the conduction-band bottom, at a charge of 0. Methods can differ by half an eV or more on such a carrier, even on one structure.", "At a charge of 0 the defect can capture a hole from the valence-band top, which frees 1.47 eV. The atoms then move, by 2.5 amu^½ Å in mass-weighted distance, and give 0.16 eV to phonons, so the emission peaks at 1.31 eV. Of that relaxation, 0.02 eV is the correction for the cell's size, mostly for the ions' polarisation beyond it. The motion and its forces are only those within the cell. By the forces that set off that motion, the phonons' mean energy is 28 meV, and so the Huang–Rhys factor is 5.5. That makes the band 0.16 eV wide at half its height in the cold, and 0.22 eV at 300 K. The two states' parabolas cross 2.8 eV up, which is the classical barrier to capture without light. Any error in HSE06's gap passes into these energies. Stiff modes rule the phonons' mean energy, so the Huang–Rhys factor is a lower bound. This hybrid's light, as it's calculated here, wasn't checked against measurement. This capture's relaxation rests on one k-point in the first supercell, and has no usable check on more. ", "No starting structure put a second electron into the first one's distortion, so a state with two may lie lower than any here, which would deepen its level or add one.", "The charge 0 is stable by only 0.05 eV, which is within this method's error, so it may not be stable at all."], "on DD-RSH-CAM": ["Our DFT code then relaxed the perfect cell and four of the defect's structures in DD-RSH-CAM, on the same lattice but without dispersion forces. The perfect cell's atoms hardly moved. The valence-band top is the perfect cell's highest level, moved by DD-RSH-CAM's step from its k-point to the true top, and the gap of 1.8 eV is DD-RSH-CAM's by our DFT code. DD-RSH-CAM's share of exact exchange falls from 100% at short range to 10% at long range, which is the inverse of the crystal's electronic permittivity, and is half way between at 0.4 Å.", "At each structure's end our DFT code searched for a lower electronic state, with the net spin free. The atoms were held in that search, so it can miss a state that is lower only once they have moved. For the states that count it found none more than 0.03 eV lower.", "With r²SCAN+rVV10, VASP also relaxed the states that are stable or nearly so in a larger supercell, of 128 atoms whose images lie 17.4 Å apart, and corrected them likewise. That changed their energies by −0.01 eV at +1, −0.01 eV at 0 and +0.07 eV at −1. In that cell they and the perfect crystal were last relaxed with four k-points in place of one, which by itself changed their energies by up to 0.03 eV, except that a state with a trapped or a widely spread carrier kept one, and takes that change from a state without it. DD-RSH-CAM wasn't run in that cell, and its energies at those charges are given the same changes. Any other charge takes the change of the nearest one that was repeated without a trapped carrier. Where its own electron is spread and not trapped, that state takes the change of the one without it.", "As the Fermi level rises through the gap, the defect's charge goes from +1 to 0, then −1. (+1/0) lies 1.49 eV above the valence-band top and 0.30 eV below the conduction-band bottom. (0/−1) lies 1.56 eV above the valence-band top and 0.23 eV below the conduction-band bottom.", "Counting from the valence-band top, the study from r²SCAN+rVV10's energies, in HSE06's gap of 1.8 eV, has (+1/0) at 1.33 eV. That puts (+1/0) 0.42 eV below HSE06's conduction-band bottom. That study's energy at a charge of 0 isn't plain r²SCAN's, whose self-interaction tends to spread a carrier. The trapped electron's energy is taken from its orbital, as calculated in the same structure without that carrier. Not all of that study's levels are settled.", "At a charge of +1, it has 4 Sb at 2.81 Å, where Al had 4 Sb at 2.67 Å. At a charge of 0, with one unpaired electron and 57% of the atoms' spin on one Sn and four Sb, it has 4 Sb at 2.84 Å, where Al had 4 Sb at 2.67 Å. At a charge of −1, it has 3 Sb at 2.83 Å and 3 Al at 3.23 to 3.27 Å, where Al had 4 Sb at 2.67 Å (of which 1 Sb is now 3.80 Å away), and lies 1.7 Å off the site.", "The defect's own relaxation in DD-RSH-CAM gained 0.00 eV at +1, 0.00 eV at 0 and 0.01 eV at −1. With self-interaction taken out, the study in r²SCAN traps an electron 0.42 eV from the conduction-band bottom, at a charge of 0. Methods can differ by half an eV or more on such a carrier, even on one structure.", "At a charge of 0 the defect can capture a hole from the valence-band top, which frees 1.49 eV. The atoms then move, by 2.5 amu^½ Å in mass-weighted distance, and give 0.15 eV to phonons, so the emission peaks at 1.35 eV. Of that relaxation, 0.02 eV is the correction for the cell's size, mostly for the ions' polarisation beyond it. The motion and its forces are only those within the cell. By the forces that set off that motion, the phonons' mean energy is 28 meV, and so the Huang–Rhys factor is 5.2. That makes the band 0.15 eV wide at half its height in the cold, and 0.21 eV at 300 K. The two states' parabolas cross 3.1 eV up, which is the classical barrier to capture without light. Any error in DD-RSH-CAM's gap passes into these energies. Stiff modes rule the phonons' mean energy, so the Huang–Rhys factor is a lower bound. This hybrid's light, as it's calculated here, wasn't checked against measurement. This capture's relaxation rests on one k-point in the first supercell, and has no usable check on more. ", "No starting structure put a second electron into the first one's distortion, so a state with two may lie lower than any here, which would deepen its level or add one.", "The charge 0 is stable by only 0.04 eV, which is within this method's error, so it may not be stable at all."]}, "run_times": ["HSE06 single point, with a search for lower states, in our DFT code (54 atoms): 125 s on 8 vCPUs (AMD EPYC).", "HSE06 relaxation, with a search for lower states, in our DFT code, 2 runs (54 atoms): 87 to 260 s each on 8 vCPUs (AMD EPYC, Intel Xeon).", "HSE06 band edges of the host in our DFT code (2 atoms): 5 s on 16 vCPUs (AMD EPYC).", "HSE06 relaxation, with a search for lower states, in our DFT code, 4 runs (54 atoms): 10 to 17 s each on one H200.", "DD-RSH-CAM single point, with a search for lower states, in our DFT code (54 atoms): 146 s on 8 vCPUs (AMD EPYC).", "DD-RSH-CAM relaxation, with a search for lower states, in our DFT code, 2 runs (54 atoms): 109 to 220 s each on 8 vCPUs (AMD EPYC).", "DD-RSH-CAM band edges of the host in our DFT code (2 atoms): 6 s on 16 vCPUs (AMD EPYC).", "DD-RSH-CAM relaxation, with a search for lower states, in our DFT code, 4 runs (54 atoms): 18 to 21 s each on one H200.", "HSE06 single point, with a search for lower states, in our DFT code (54 atoms): 8 s on one H200.", "DD-RSH-CAM single point, with a search for lower states, in our DFT code (54 atoms): 11 s on one H200.", "HSE06 single point of a reference in our DFT code, 2 runs (1 to 2 atoms): 11 to 12 s each on 8 vCPUs (AMD EPYC).", "r²SCAN+rVV10 single point, with a search for lower states, in our DFT code, 3 runs (54 atoms): 39 to 78 s each on 8 vCPUs (AMD EPYC, Intel Xeon).", "r²SCAN+rVV10 single point of a reference in our DFT code, 2 runs (1 to 2 atoms): 4 to 8 s each on 8 vCPUs (Intel Xeon)."]}